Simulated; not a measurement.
{"formula": "Ag3Bi2GeTe6", "space_group": "C2/m", "property": "Bader charges", "method": {"name": "r²SCAN+rVV10, with Bader's analysis of the density", "program": "our DFT code", "known_error": "In our tests on over 100 crystals, our DFT code's and VASP's mean charges of an element differed by 0.01 e in the median, and by about 0.3 e at most, in perchlorates, where our DFT code's match a calculation with all the electrons."}, "notes": ["Sites are numbered by element in the order of the structure's list, and are given only where an element's atoms differ by 0.05 e or more.", "A Bader charge is not an oxidation state: in a salt it's usually smaller, and in an alloy it also counts how the atoms share the space.", "Our own script averages the atoms' charges, and gives any maximum of the density on a bond between two like atoms of a non-metal or metalloid to those atoms.", "Electrons between the atoms, as in an electride, count as an atom's unless the density has a maximum there.", "The values leave out spin–orbit coupling."], "values": {"mean_charges_e": {"Ag": 0.22, "Bi": 0.74, "Ge": 0.44, "Te": -0.43}, "charges_of_unlike_sites_e": {"Te1": -0.46, "Te2": -0.43, "Te3": -0.4}, "mean_basin_volumes_Å3": {"Ag": 20.5, "Bi": 26.3, "Ge": 20.4, "Te": 32.9}}, "structure": {"cell": {"a": 18.572, "b": 4.296, "c": 8.519, "beta": 102.3}, "sites": [["Ag", "2a", 0, 0, 0], ["Ag", "4i", 0.3294, 0, 0.6662], ["Bi", "4i", 0.3366, 0, 0.1719], ["Ge", "2c", 0, 0, 0.5], ["Te", "4i", 0.1602, 0, 0.094], ["Te", "4i", 0.1645, 0, 0.5668], ["Te", "4i", 0.4955, 0, 0.7435]], "relaxed_in": "r²SCAN+rVV10", "starting_structure": "a calculated one from the Alexandria database"}, "ground_state": {"method": "r²SCAN+rVV10", "program": "our DFT code", "energy_above_hull_meV_per_atom": 39, "magnetic_order": "none"}, "run_times": {"this_property": ["Our DFT code, r²SCAN+rVV10 single point with Bader charges (12 atoms, 288 k-points): 41 s on 16 vCPUs (Intel Xeon)."]}}